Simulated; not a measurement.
{"property": "core-level binding energies and their shifts (XPS)", "surface": "bare CoSi₂(111), ending in a Si–Co–Si trilayer", "species": "Hhfac (hexafluoroacetylacetone (enol)), adsorbed whole. 1 of its O is bonded to 1 Si of the surface; 2 of its C are each bonded to 1 Co of the surface; 1 of its C is bonded to 1 Si of the surface.", "structure_from": "r²SCAN+rVV10 in our DFT code relaxed it, after a search with a learned potential. It's the lowest structure found in which the adsorbate stays whole, and its reactions, which may lead lower, weren't searched for. In that functional it lies at -1.58 eV from the clean slab and the free adsorbate.", "series": ["Core levels after adsorption of the β-diketones on bare CoSi₂(111), ending in a Si–Co–Si trilayer, changing the end groups", "Core levels after adsorption of Hhfac on bare silicides and aluminides, changing the compound"], "slab": "The slab was cut from the bulk crystal, with 3 Si–Co–Si trilayers. The lowest is held at the bulk's places. Here its cell has 54 Si, 27 Co, 2 O, 5 C, 6 F and 2 H in all, on 1.10 nm², which makes 0.91 of the added species per nm².", "definition": "A binding energy is the energy that takes one electron out of that atom's core shell, with the other electrons relaxed and the nuclei held, as in the main line of an X-ray photoelectron spectrum (XPS). It counts from the Fermi level. For a shift from a gas, the clean face's work function is added. A shift is this line less the other, so that a positive one is a higher binding energy. Its initial-state part is the change in the depth of the shell's Kohn–Sham level without a hole, and its final-state part is the rest, which is negative where the hole is better screened. Satellites, multiplets and vibrations are left out.", "method": "Plane-wave PAW DFT in VASP 6.6.1, in r²SCAN, RPBE and PBEsol, all on that one structure, with a cutoff of 450 eV, real-space projectors, Gaussian smearing of 0.15 eV, a shifted 3×3 mesh, and the Coulomb kernel cut off across the vacuum. The PAW files are Si_GW, Co, O, C, F and H. Each energy is the difference of two self-consistent total energies, with and without the hole (ΔSCF). The hole is spherical and has no spin, and the rest of the core is frozen. The runs have no spin. The electron goes to the Fermi level. Our own classical correction, for a charge and its mirror image with the calculated dipole, takes out the repulsion of the hole's periodic images. Charges are Bader's, from critic2, and count the hole's own. They're only a rough guide to a shift, since a hole makes its atom's basin swell, and the border between two atoms of one element moves easily. So a species' gain of Bader electrons overstates what the hole draws from the slab, most of all where its atom is bonded to the surface. A bond here is a distance within about 0.4 Å of the sum of two covalent radii.", "scale": "The calculation gives only differences, so each functional is made to match one measured line of each element, which no shift depends on: O 1s at 539.9 eV in H2O gas (as given by Ozaki et al., 2016); C 1s at 290.84 eV in CH4 gas (as given by Wang and Chong, 2025); F 1s at 694.31 eV in HF gas (as given by Beach, 1985); Co 2p3/2 at 778.06 eV from the Fermi level in CoTe₂ (as given by Shelke et al., 2025); Si 2p3/2 at 107.1 eV in SiH4 gas (our estimate from the 107.3 eV that Ozaki et al., 2016 give for Si 2p, which we take for the doublet's centre).", "known_errors": "Our lab check was on faces of metals, clean and with atoms or small molecules. r²SCAN missed 19 measured shifts of the substrate's own top atoms by 0.07 eV on average, or 20% of their mean size (RPBE by 0.06 eV and PBEsol by 0.06 eV), and by 0.1 at most, and had the right sign in 15 of the 15 of 0.2 eV or more. It missed 34 binding energies by 0.20 eV on average, or 0.05% (RPBE by 0.26 eV and PBEsol by 0.27 eV), and by 0.7 at most. In a change of those from one species or surface to another it missed by 0.29 eV, or 23% of the changes' mean size. That met our own marks. It had no case like this one, with such a species on this sort of substrate, so these values' errors may be larger. The scale of Co is set in a metallic crystal, and carries over to other materials less well. On such scales r²SCAN's binding energies of gases were off from measurements by -0.1 to +0.1 eV for Sn, -1.2 to -0.3 eV for Ti, -1.1 to -0.3 eV for Cr, +0.3 to +0.4 eV for Fe and +0.2 to +0.9 eV for Co (at most 0.3%), and no other element was tested. A distance between such a line and another element's has that error too, and shifts between like compounds should be surer. On the molecules by which we chose the PAW files, r²SCAN's shifts differed on average from those of all-electron PySCF, whose whole core relaxes, by 0.03 eV for O (2%; 8 molecules; 0.05 eV in the final-state part alone), 0.05 eV for C (1%; 10 molecules; 0.03 eV in the final-state part alone), 0.03 eV for F (3%; 8 molecules; 0.01 eV in the final-state part alone), 0.04 eV for Co (5%; 2 molecules; 0.17 eV in the final-state part alone) and 0.18 eV for Si (7%; 6 molecules; 0.11 eV in the final-state part alone). In tests on Al, Cu or Ru, a line moved by 0.02 eV on average and 0.07 at most with the holes twice as far apart, at the same coverage (6 holes, in PBEsol); by 0.01 eV on average and 0.02 at most with a finer k-mesh (6 holes, in PBEsol); by 0.04 eV on average and 0.14 at most with a cutoff of 600 eV and exact projectors (6 holes, in r²SCAN). At the top of a tall species the holes' distance moved one by 0.11 eV. No thicker slab of a metal was tested. No shift of a surface species from a free molecule was checked against measurements, and such a one also has the error of the face's vacuum level. The lines are for this coverage, and include the field of the species in the other cells. In three PBEsol tests outside metals, a quarter of the coverage moved a line by 0.14 to 0.37 eV, or 14 to 27% of the species' change to the vacuum level. A line also depends on its structure: bonds 0.02 Å shorter moved one molecule's Hf 4f by 0.22 eV.", "substrate": {"about": "Its own lines are of a hole in a supercell of 81 atoms of the bulk crystal, at the slab's calculated lattice. The scales' crystals have lattices of their own, so even a pure metal's line can differ a little from the one that sets its scale.", "binding_energy_eV": {"Co 2p3/2": {"r²SCAN": 778.54, "RPBE": 778.61, "PBEsol": 778.59}, "Si 2p3/2": {"r²SCAN": 99.39, "RPBE": 99.5, "PBEsol": 99.58}}, "clean_face's_work_function_eV": {"r²SCAN": 5.29, "RPBE": 5.06, "PBEsol": 5.2}, "work_function_with_the_species_in_r²SCAN_eV": 5.56}, "lines": [{"line": "O 1s", "atom": "O1", "which_is": "O in Hhfac, bonded to C, and to Si of the surface", "atoms_like_it_with_itself": 1, "bond_lengths_ang": {"C": [1.41], "surface Si": [1.71]}, "hydrogen_bonds": ["accepted from O, 1.90 Å from the H"], "height_over_the_clean_face's_outermost_heavy_atom_ang": 1.7, "binding_energy_eV": {"r²SCAN": 531.43, "RPBE": 531.42, "PBEsol": 531.59}, "shifts": [{"from": "free Hhfac's O bonded to C", "eV": {"RPBE": -2.22, "PBEsol": -2.16}, "initial-state_part_in_r²SCAN_eV": 0.28, "final-state_part_in_r²SCAN_eV": -2.47}], "in_r²SCAN": {"bader_charge_without_and_with_the_hole_e": [-1.33, -0.81], "species'_gain_of_bader_electrons_with_the_hole": 0.58, "correction_for_the_hole's_images_already_included_eV": -0.01}}, {"line": "C 1s", "atom": "C2", "which_is": "C in Hhfac, bonded to O and 2 C, and to Co of the surface", "atoms_like_it_with_itself": 1, "bond_lengths_ang": {"O": [1.41], "C": [1.42, 1.52], "surface Co": [2.07]}, "height_over_the_clean_face's_outermost_heavy_atom_ang": 1.7, "binding_energy_eV": {"r²SCAN": 285.76, "RPBE": 285.74, "PBEsol": 285.91}, "shifts": [{"from": "free Hhfac's C bonded to O and 2 C (the one at 294.47 eV in r²SCAN, 1.23, 1.43 and 1.54 Å from its heavy neighbours)", "eV": {"r²SCAN": -3.41, "RPBE": -3.31, "PBEsol": -3.26}, "initial-state_part_in_r²SCAN_eV": -0.24, "final-state_part_in_r²SCAN_eV": -3.17}], "in_r²SCAN": {"bader_charge_without_and_with_the_hole_e": [0.39, -0.59], "species'_gain_of_bader_electrons_with_the_hole": 0.79, "correction_for_the_hole's_images_already_included_eV": -0.01}}, {"line": "F 1s", "atom": "F3", "which_is": "F in Hhfac, bonded to C", "atoms_like_it_with_itself": 6, "bond_lengths_ang": {"C": [1.34]}, "height_over_the_clean_face's_outermost_heavy_atom_ang": 3.9, "binding_energy_eV": {"r²SCAN": 687.09, "RPBE": 687.06, "PBEsol": 687.12}, "shifts": [{"from": "free Hhfac's F bonded to C (the mean of 6 such atoms, at 694.49 eV in r²SCAN, which lie from 694.41 to 694.63)", "eV": {"r²SCAN": -2.1, "RPBE": -2.14, "PBEsol": -2.13}, "initial-state_part_in_r²SCAN_eV": -0.24, "final-state_part_in_r²SCAN_eV": -1.86}], "in_r²SCAN": {"bader_charge_without_and_with_the_hole_e": [-0.65, 0.06], "species'_gain_of_bader_electrons_with_the_hole": 0.57, "range_of_the_like_atoms'_initial-state_shifts_from_this_one_eV": [-0.2, 0.36], "correction_for_the_hole's_images_already_included_eV": -0.19}}, {"line": "C 1s", "atom": "C4", "which_is": "C in Hhfac, bonded to H and 2 C, and to Co of the surface", "atoms_like_it_with_itself": 1, "bond_lengths_ang": {"H": [1.09], "C": [1.42, 1.49], "surface Co": [2.12]}, "height_over_the_clean_face's_outermost_heavy_atom_ang": 1.7, "binding_energy_eV": {"r²SCAN": 284.28, "RPBE": 284.3, "PBEsol": 284.44}, "shifts": [{"from": "free Hhfac's C bonded to H and 2 C", "eV": {"r²SCAN": -2.22, "RPBE": -2.22, "PBEsol": -2.17}, "initial-state_part_in_r²SCAN_eV": 0.81, "final-state_part_in_r²SCAN_eV": -3.03}], "in_r²SCAN": {"bader_charge_without_and_with_the_hole_e": [-0.2, -1.21], "species'_gain_of_bader_electrons_with_the_hole": 0.82, "correction_for_the_hole's_images_already_included_eV": -0.01}}, {"line": "C 1s", "atom": "C5", "which_is": "C in Hhfac, bonded to O and 2 C, and to Si of the surface", "atoms_like_it_with_itself": 1, "bond_lengths_ang": {"O": [1.4], "C": [1.49, 1.52], "surface Si": [1.95]}, "height_over_the_clean_face's_outermost_heavy_atom_ang": 1.8, "binding_energy_eV": {"r²SCAN": 285.53, "RPBE": 285.52, "PBEsol": 285.67}, "shifts": [{"from": "free Hhfac's C bonded to O and 2 C (the one at 294.33 eV in r²SCAN, 1.31, 1.36 and 1.52 Å from its heavy neighbours)", "eV": {"r²SCAN": -3.51, "RPBE": -3.42, "PBEsol": -3.39}, "initial-state_part_in_r²SCAN_eV": -0.81, "final-state_part_in_r²SCAN_eV": -2.7}], "in_r²SCAN": {"bader_charge_without_and_with_the_hole_e": [0.09, -0.7], "species'_gain_of_bader_electrons_with_the_hole": 0.65, "correction_for_the_hole's_images_already_included_eV": -0.02}}, {"line": "O 1s", "atom": "O6", "which_is": "O in Hhfac, bonded to H and C", "atoms_like_it_with_itself": 1, "bond_lengths_ang": {"H": [0.97], "C": [1.4]}, "hydrogen_bonds": ["donated to O, 1.90 Å from the H"], "height_over_the_clean_face's_outermost_heavy_atom_ang": 2.1, "binding_energy_eV": {"r²SCAN": 532.11, "RPBE": 532.12, "PBEsol": 532.2}, "shifts": [{"from": "free Hhfac's O bonded to H and C", "eV": {"r²SCAN": -3.03, "RPBE": -3.04, "PBEsol": -3.0}, "initial-state_part_in_r²SCAN_eV": -0.86, "final-state_part_in_r²SCAN_eV": -2.17}], "in_r²SCAN": {"bader_charge_without_and_with_the_hole_e": [-1.2, -0.76], "species'_gain_of_bader_electrons_with_the_hole": 0.54, "correction_for_the_hole's_images_already_included_eV": -0.03}}, {"line": "C 1s", "atom": "C7", "which_is": "C in Hhfac, bonded to 3 F and C", "atoms_like_it_with_itself": 1, "bond_lengths_ang": {"F": [1.34, 1.34, 1.35], "C": [1.52]}, "height_over_the_clean_face's_outermost_heavy_atom_ang": 2.9, "binding_energy_eV": {"r²SCAN": 291.21, "RPBE": 291.0, "PBEsol": 291.08}, "shifts": [{"from": "free Hhfac's C bonded to 3 F and C (the one at 299.11 eV in r²SCAN, 1.34, 1.34, 1.34 and 1.52 Å from its heavy neighbours)", "eV": {"r²SCAN": -2.61, "RPBE": -2.63, "PBEsol": -2.61}, "initial-state_part_in_r²SCAN_eV": -0.52, "final-state_part_in_r²SCAN_eV": -2.09}], "in_r²SCAN": {"bader_charge_without_and_with_the_hole_e": [1.84, 0.85], "species'_gain_of_bader_electrons_with_the_hole": 0.56, "correction_for_the_hole's_images_already_included_eV": -0.09}}, {"line": "C 1s", "atom": "C8", "which_is": "C in Hhfac, bonded to 3 F and C", "atoms_like_it_with_itself": 1, "bond_lengths_ang": {"F": [1.34, 1.34, 1.35], "C": [1.52]}, "height_over_the_clean_face's_outermost_heavy_atom_ang": 2.7, "binding_energy_eV": {"r²SCAN": 291.39, "RPBE": 291.16, "PBEsol": 291.25}, "shifts": [{"from": "free Hhfac's C bonded to 3 F and C (the one at 298.76 eV in r²SCAN, 1.32, 1.34, 1.35 and 1.54 Å from its heavy neighbours)", "eV": {"r²SCAN": -2.07, "RPBE": -2.11, "PBEsol": -2.1}, "initial-state_part_in_r²SCAN_eV": 0.12}], "in_r²SCAN": {"bader_charge_without_and_with_the_hole_e": [1.85, 0.85], "species'_gain_of_bader_electrons_with_the_hole": 0.61, "correction_for_the_hole's_images_already_included_eV": -0.06}}, {"line": "Co 2p3/2", "atom": "Co9", "which_is": "surface Co bonded to 7 Si, and to 2 C of the species", "atoms_like_it_with_itself": 1, "bond_lengths_ang": {"Si": "2.24 to 2.58", "species C": [2.07, 2.12]}, "height_over_the_clean_face's_outermost_heavy_atom_ang": -0.2, "binding_energy_eV": {"r²SCAN": 778.7, "RPBE": 778.74, "PBEsol": 778.74}, "shifts": [{"from": "the substrate's own line", "eV": {"r²SCAN": 0.16, "RPBE": 0.14, "PBEsol": 0.15}, "initial-state_part_in_r²SCAN_eV": 0.27, "final-state_part_in_r²SCAN_eV": -0.11}], "in_r²SCAN": {"bader_charge_without_and_with_the_hole_e": [-0.63, -0.44], "correction_for_the_hole's_images_already_included_eV": 0.0}}, {"line": "Si 2p3/2", "atom": "Si10", "which_is": "surface Si bonded to 3 Co and 2 Si, and to O of the species", "atoms_like_it_with_itself": 1, "bond_lengths_ang": {"Co": [2.24, 2.29, 2.35], "Si": [2.51, 2.57], "species O": [1.71]}, "height_over_the_clean_face's_outermost_heavy_atom_ang": 0.1, "binding_energy_eV": {"r²SCAN": 99.8, "RPBE": 99.85, "PBEsol": 99.92}, "shifts": [{"from": "the substrate's own line", "eV": {"r²SCAN": 0.41, "RPBE": 0.35, "PBEsol": 0.34}, "initial-state_part_in_r²SCAN_eV": 0.31, "final-state_part_in_r²SCAN_eV": 0.1}], "in_r²SCAN": {"bader_charge_without_and_with_the_hole_e": [1.19, 0.36], "correction_for_the_hole's_images_already_included_eV": 0.0}}, {"line": "Si 2p3/2", "atom": "Si11", "which_is": "surface Si bonded to 3 Co and 2 Si, and to C of the species", "atoms_like_it_with_itself": 1, "bond_lengths_ang": {"Co": [2.24, 2.29, 2.4], "Si": [2.51, 2.56], "species C": [1.95]}, "height_over_the_clean_face's_outermost_heavy_atom_ang": 0.0, "binding_energy_eV": {"r²SCAN": 99.31, "RPBE": 99.39, "PBEsol": 99.48}, "shifts": [{"from": "the substrate's own line", "eV": {"r²SCAN": -0.08, "RPBE": -0.11, "PBEsol": -0.1}, "initial-state_part_in_r²SCAN_eV": -0.14, "final-state_part_in_r²SCAN_eV": 0.06}], "in_r²SCAN": {"bader_charge_without_and_with_the_hole_e": [1.0, -0.03], "correction_for_the_hole's_images_already_included_eV": 0.0}}], "agreement_of_the_functionals": {"shifts_whose_sign_they_agree_on": 10, "shifts_whose_sign_they_disagree_on": 0, "other_shifts_within_0.1_eV_of_zero_in_one_or_more": 1, "their_mean_span": "0.06 eV, or 3% of the shifts' mean size"}, "clean_face's_top_atoms'_binding_energies_in_r²SCAN_eV": ["Si bonded to 3 Co and 3 Si, 0.0 Å deep: 98.54", "Co bonded to 7 Si, 0.7 Å deep: 778.24", "Si bonded to 4 Co and 3 Si, 1.4 Å deep: 99.23", "Si bonded to 4 Co, 2.9 Å deep: 99.33"], "structure": {"about": "In Å, with z along the outward normal. The atoms with lines are numbered, and the rest of the species and the slab's nearest atoms follow.", "cell_ang": [[11.259, 0.0, 0.0], [-5.629, 9.75, 0.0], [0.0, 0.0, 22.0]], "atoms": ["O1 0.00 0.00 0.00", "C2 1.40 0.20 -0.02", "F3 1.59 -0.47 2.20", "C4 1.97 1.51 -0.01", "C5 1.25 2.81 0.12", "O6 -0.13 2.73 0.33", "C7 1.84 3.72 1.19", "C8 2.02 -0.78 0.96", "Co9 1.93 0.70 -1.96", "Si10 -0.14 -0.38 -1.66", "Si11 1.81 3.08 -1.74", "F 3.17 3.85 1.05", "F 1.61 3.24 2.42", "F 1.30 4.94 1.12", "F 1.68 -2.05 0.74", "F 3.37 -0.71 1.00", "H 3.00 1.55 0.33", "H -0.36 1.80 0.49", "Co -0.04 -2.47 -2.46", "Co 3.71 4.03 -2.46", "Si 3.86 -0.41 -1.77", "Co -1.92 0.78 -2.52", "Co -0.04 4.00 -2.71", "Si 0.07 1.76 -2.97", "Si 1.85 -1.36 -3.12", "Si 3.69 1.84 -3.10", "Si 1.87 5.16 -3.21", "Si -1.94 -1.41 -3.19", "Si 1.85 0.79 -4.54", "Si -1.92 2.96 -1.90", "Si 1.83 -3.57 -1.81", "Si -0.05 6.15 -1.86"]}, "run_times": ["the ground state of a slab in VASP, in PBEsol and then RPBE and then r²SCAN (96 atoms): 2,073 s on 16 vCPUs (Intel Xeon).", "a core hole of a slab in VASP, in PBEsol and then RPBE and then r²SCAN, 11 runs (96 atoms): 975 to 2,427 s each on 16 vCPUs (AMD EPYC, Intel Xeon)."]}